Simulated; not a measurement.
{"reaction": "Zr(NMe2)2(OH)2 → Zr(NMe2)(OH)2 + NMe2", "what": "Loss of NMe2 from bis(dimethylamido)dihydroxozirconium as a radical, in the gas", "ligands": {"NMe2": "dimethylamido", "OH": "hydroxo"}, "about": "Each species is calculated as one uncharged molecule in vacuum, in its lowest form found, whatever its form in a real solid, liquid or vapour. Molecules are chosen to fill series, and some have never been made.", "series": ["Loss of NMe2 from M(NMe2)2(OH)2 as a radical, in the gas", "Loss of X from Zr(OH)2X2 as a radical, in the gas", "Loss of NMe2 from Zr(NMe2)2Z2 as a radical, in the gas", "Loss of NMe2 from Zr(NMe2)ₙ(OH)₄₋ₙ as a radical, in the gas"], "method": {"program": "The DFT code, in Gaussian basis sets, with all electrons and scalar relativity (X2C).", "structures": "Shapes, conformers and spins were searched with the learned potential OrbMol-v2. The lowest few of each spin were then relaxed in PBE0-D3(BJ), which also gave the harmonic vibrations. That used x2c-TZVPPall on C and H, and the energies' basis on other atoms.", "energies": "Single points on those structures, each with a search for lower electronic states, in x2c-TZVPPall (quadruple zeta from K on) with added diffuse functions, and with no counterpoise correction. Open shells are unrestricted, and so is a singlet where that lowers it. Each species has the spin that is lowest in ωB97M-V, which is the main method. ωB97M(2) is a double hybrid. Its second-order term can fail badly for a partly filled d shell, above all in the first row.", "CCSD(T)": "On restricted Hartree–Fock orbitals, in x2c-TZVPPall, plus MP2's change on going to x2c-QZVPPall with added diffuse functions. Hf to Hg instead have cc-pwCVTZ-PP and cc-pwCVQZ-PP, with core potentials. The valence is correlated, with any shells just under it, and the rest is frozen. It isn't extrapolated to a complete basis.", "thermal_terms": "An ideal gas at 1 bar, of rigid rotors with PBE0-D3(BJ)'s unscaled harmonic vibrations. The entropy of modes under about 100 cm⁻¹ is damped by Grimme's formula. Only one conformer counts, so entropies and free energies of floppy molecules are rough. All the methods share these terms, and the spin–orbit shift.", "charges_and_bond_orders": "Intrinsic charges and spin populations come from the DFT code's own form of intrinsic atomic orbitals, and bond orders are Wiberg–Mayer indices in similar orbitals.", "spin_orbit_coupling": "Its shift is that of self-consistent two-component PBE0, in a triple-zeta basis with spin–orbit core potentials on heavy atoms. A light degenerate radical has its first-order lowering instead, and a free F, Cl or Br atom has its hydride's shift plus that lowering (an atom's from the DFT code's built-in PBE atom)."}, "check_against_measurements": "This reaction counts as unchecked, as the check had too few cases like it. On 30 measured transition metals' bond enthalpies (nearly all to F, Cl or methyl, and none of them to Zr or Hf), ωB97M-V is off by a mean of 18 kJ/mol (4.8%), and passes the marks that were set beforehand.", "check_of_the_search": "Of 139 random reactions that were searched again, with 2.5 times the effort and other random starts, 0 of 263 species and 2 of 32 saddles came out over 4 kJ/mol lower. The largest fall in a barrier was 41 kJ/mol (13%). The reaction enthalpies moved by a mean of 0.1 kJ/mol (0.04%). That leaves out 1 whose repeat hadn't ended.", "products_less_reactants": {"enthalpy_at_298_K_kJ_per_mol": {"ωB97M-V": 352.7, "PBE0-D3(BJ)": 338.5, "r²SCAN-D4": 327.4, "ωB97M(2)": 355.4, "CCSD(T)": 357.2}, "agreement": "The 5 values agree on its sign. They span 30 kJ/mol, or 8% of ωB97M-V's.", "its_parts_kJ_per_mol": {"ωB97M-V electronic energy": 361.8, "spin–orbit shift": 0.0, "PBE0-D3(BJ) zero-point energy": -9.4, "heating to 298 K": 0.3}, "PBE0-D3(BJ)_entropy_at_298_K_J_per_mol_K": 173, "ωB97M-V_Gibbs_energy_at_1_bar_kJ_per_mol": {"298 K": 301, "500 K": 265, "700 K": 230}, "D3(BJ)_dispersion's_part_of_PBE0's_value_kJ_per_mol": 15.5}, "the_broken_bond_in_PBE0-D3(BJ)": {"ligand": "NMe2", "distances_Å": {"Zr–N": 2.044}, "bond_order": 0.93, "relaxed_force_constant_N_per_m": 286, "ligand's_intrinsic_charge_e": -0.35, "ligand's_Bader_charge_e": -0.59, "electronic_energy_to_part_the_unrelaxed_fragments_kJ_per_mol": 380, "their_relaxation_afterwards_kJ_per_mol": {"the rest": -32, "the ligand": -1}}, "ceilings_on_the_rate": {"method": "A rough ceiling, as no path was searched: the equilibrium constant, times the rate at which the two products would rejoin if every collision of hard spheres 5 Å across did so, and at most kT/h. A barrier to rejoining, a change of spin or the need to line up makes the real rate lower, perhaps by powers of ten. It's the forward rate alone, in the high-pressure limit, so a small molecule at a reactor's pressure can be far slower, and a surface far faster. The rates aren't checked against measurements, and an error of 10 kJ/mol changes one 8-fold at 300 °C. The methods share their entropies, whose error can be tenfold too, and isn't in the spread.", "200 °C": {"log10_of_the_rate_per_s": {"ωB97M-V": -20.0, "PBE0-D3(BJ)": -18.4, "r²SCAN-D4": -17.2, "ωB97M(2)": -20.3, "CCSD(T)": -20.5}, "spread_across_methods_in_powers_of_ten": 3.3, "in_ωB97M-V": {"set_by": "the products' parting", "ΔH_kJ_per_mol": 351, "log10_of_the_prefactor_of_exp(−ΔH/RT)_per_s": 18.7}}, "300 °C": {"log10_of_the_rate_per_s": {"ωB97M-V": -13.2, "PBE0-D3(BJ)": -11.9, "r²SCAN-D4": -10.9, "ωB97M(2)": -13.5, "CCSD(T)": -13.6}, "spread_across_methods_in_powers_of_ten": 2.7, "in_ωB97M-V": {"set_by": "the products' parting", "ΔH_kJ_per_mol": 350, "log10_of_the_prefactor_of_exp(−ΔH/RT)_per_s": 18.6}}, "400 °C": {"log10_of_the_rate_per_s": {"ωB97M-V": -8.5, "PBE0-D3(BJ)": -7.4, "r²SCAN-D4": -6.5, "ωB97M(2)": -8.7, "CCSD(T)": -8.8}, "spread_across_methods_in_powers_of_ten": 2.3, "in_ωB97M-V": {"set_by": "the products' parting", "ΔH_kJ_per_mol": 348, "log10_of_the_prefactor_of_exp(−ΔH/RT)_per_s": 18.5}}}, "species": [{"species": "Zr(NMe2)2(OH)2", "name": "bis(dimethylamido)dihydroxozirconium", "formula": "C4H14N2O2Zr", "spin": "singlet", "starts_relaxed": {"by the learned potential": 32, "by DFT, until clearly higher": 1}, "in_PBE0-D3(BJ)": {"bonds_to_the_centre": [{"ligand": "NMe2", "count": 2, "distances_Å": {"Zr–N": 2.044}, "bond_order": 0.93, "relaxed_force_constant_N_per_m": 286, "ligand's_intrinsic_charge_e": -0.35}, {"ligand": "OH", "count": 2, "distances_Å": {"Zr–O": 1.946}, "bond_order": 0.96, "relaxed_force_constant_N_per_m": 301, "ligand's_intrinsic_charge_e": -0.42}], "angles_degrees": {"N–Zr–N": [106], "N–Zr–O": [105, 106, 113, 114], "O–Zr–O": [113]}, "centre's_charge_e": {"intrinsic": 1.56, "Bader": 2.54}, "dipole_moment_D": 0.21, "highest_filled_level_eV": -5.78, "orbital_gap_eV": 5.42, "zero_point_energy_kJ_per_mol": 491.2, "entropy_at_298_K_J_per_mol_K": 519, "strongest_harmonic_infrared_bands_[cm⁻¹,km/mol]": [[668, 332], [987, 218], [2967, 477], [3000, 209], [4002, 333]], "atoms_Å": "Zr 0.000 0.000 0.000; C -0.556 -2.943 -0.560; N -0.410 -1.637 -1.153; C -0.615 -1.656 -2.579; H -1.564 -3.354 -0.713; H 0.158 -3.664 -0.985; H -0.375 -2.905 0.519; H 0.096 -2.329 -3.080; H -0.481 -0.658 -3.002; H -1.626 -2.001 -2.843; C 1.538 -0.393 2.712; N 1.479 -0.578 1.285; C 2.657 -1.226 0.762; H 2.394 0.231 3.008; H 0.629 0.090 3.075; H 1.641 -1.353 3.239; H 2.579 -1.367 -0.321; H 2.805 -2.220 1.209; H 3.567 -0.640 0.955; O -1.490 0.538 1.132; H -2.415 0.526 1.355; O 0.552 1.390 -1.246; H 1.118 2.106 -1.516"}}, {"species": "Zr(NMe2)(OH)2", "name": "(dimethylamido)dihydroxozirconium", "formula": "C2H8NO2Zr", "spin": "doublet", "⟨S²⟩_in_ωB97M-V": 0.752, "starts_relaxed": {"by the learned potential": 32, "by DFT, until clearly higher": 1}, "in_PBE0-D3(BJ)": {"bonds_to_the_centre": [{"ligand": "NMe2", "count": 1, "distances_Å": {"Zr–N": 2.023}, "bond_order": 1.05, "relaxed_force_constant_N_per_m": 300, "ligand's_intrinsic_charge_e": -0.3}, {"ligand": "OH", "count": 2, "distances_Å": {"Zr–O": 1.937}, "bond_order": 1.0, "relaxed_force_constant_N_per_m": 328, "ligand's_intrinsic_charge_e": -0.42}], "angles_degrees": {"N–Zr–O": [115], "O–Zr–O": [131]}, "centre's_charge_e": {"intrinsic": 1.14, "Bader": 1.98}, "centre's_intrinsic_spin_population": 1.06, "dipole_moment_D": 0.74, "highest_filled_level_eV": -4.25, "orbital_gap_eV": 3.17, "zero_point_energy_kJ_per_mol": 279.0, "entropy_at_298_K_J_per_mol_K": 413, "strongest_harmonic_infrared_bands_[cm⁻¹,km/mol]": [[286, 168], [318, 183], [682, 193], [2980, 204], [4010, 393]], "atoms_Å": "Zr 0.000 0.000 0.000; C -1.159 -1.961 -2.059; N -0.701 -0.618 -1.794; C -0.796 0.233 -2.956; H -0.569 -2.437 -2.854; H -1.076 -2.583 -1.164; H -2.211 -1.970 -2.377; H -0.443 1.242 -2.730; H -1.833 0.313 -3.311; H -0.192 -0.155 -3.788; O 0.545 1.858 0.056; H 0.878 2.670 0.421; O 0.017 -1.366 1.373; H 0.155 -1.755 2.230"}}, {"species": "NMe2", "name": "dimethylaminyl radical", "formula": "C2H6N", "smiles": "C[N]C", "spin": "doublet", "⟨S²⟩_in_ωB97M-V": 0.754}], "run_times": ["search over shapes, conformers and spins, with the learned potential OrbMol-v2, 3 runs (9 to 23 atoms): 11 to 204 s each on 4 vCPUs (AMD EPYC).", "PBE0-D3(BJ) relaxations and vibrations, in the DFT code, 2 runs (14 to 23 atoms): 319 to 371 s each on 8 vCPUs (AMD EPYC, Intel Xeon).", "single points in four functionals, with PBE0's charges and bond orders, in the DFT code, 2 runs (14 to 23 atoms): 225 to 229 s each on 8 vCPUs (AMD EPYC).", "PBE0-D3(BJ) relaxations and vibrations, in the DFT code (9 atoms): 16 s on 4 vCPUs (AMD EPYC).", "single points in four functionals, with PBE0's charges and bond orders, in the DFT code (9 atoms): 31 s on 4 vCPUs (AMD EPYC).", "PBE0 single points without and with spin–orbit coupling, in the DFT code (23 atoms): 18 s on 8 vCPUs (AMD EPYC).", "CCSD(T) in a triple-zeta basis, and MP2 in a quadruple-zeta one, in the DFT code (23 atoms): 24 s on one H200.", "PBE0 single points without and with spin–orbit coupling, in the DFT code, 2 runs (9 to 14 atoms): 23 to 115 s each on 4 vCPUs (AMD EPYC).", "CCSD(T) in a triple-zeta basis, and MP2 in a quadruple-zeta one, in the DFT code (14 atoms): 738 s on 16 vCPUs (Intel Xeon).", "CCSD(T) in a triple-zeta basis, and MP2 in a quadruple-zeta one, in the DFT code (9 atoms): 28 s on 8 vCPUs (AMD EPYC).", "PBE0-D3(BJ) single points of the two unrelaxed fragments, in the DFT code (14 atoms): 18 s on 8 vCPUs (AMD EPYC)."]}